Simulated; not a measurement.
{"formula": "RbSrTmBr6", "space_group": "P-31c", "property": "band gap", "method": {"name": "HSE06, without phonons or spin–orbit coupling", "program": "our DFT code"}, "notes": ["Real 4f levels can lie within the gap, and absorb light below it.", "Coordinates of k are in the reciprocal axes of the conventional cell.", "The remaining notes are on the crystal's structure and ground state.", "Tm is calculated as trivalent, with its 4f electrons held in the core, so their moment and levels are left out. Its PAW file is pslibrary's, regenerated with an added f projector that was set by agreement with VASP.", "Tm's empty 4f level may really lie below the conduction band, and narrow the gap."], "structure": {"cell": {"a": 7.597, "c": 13.778}, "sites": [["Rb", "2b", 0, 0, 0], ["Sr", "2c", "1/3", "2/3", 0.25], ["Tm", "2d", "2/3", "1/3", 0.25], ["Br", "12i", 0.0277, 0.3862, 0.6326]], "relaxed_in": "r²SCAN+rVV10", "starting_structure": "a calculated one from the Alexandria database"}, "values": {"band_gap_eV": 5.98, "gap_type": "direct", "valence_top_at": "Γ", "conduction_bottom_at": "Γ", "least_direct_gap_eV": 5.98}, "ground_state": {"method": "r²SCAN+rVV10", "program": "our DFT code", "energy_above_hull_meV_per_atom": 32, "band_gap_eV": 5.28, "magnetic_order_without_4f_moments": "none"}, "notes_on_the_results": {"notes": ["The valence bands are as high at a point near k = (0.2, 0.07, 0), to within 0.01 eV."], "on_the_method": {"known_error": "In our tests on ten ionic halides to which it gave 4 to 6 eV, HSE06 was 1.1 to 2.6 eV narrower than the measured band gap."}}, "run_times": {"this_property": ["Our DFT code, HSE06 single point with band energies (18 atoms, 12 k-points, bands at 4 k-points): 3.5 min on 16 vCPUs (Intel Xeon)."]}}